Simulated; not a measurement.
{"material": "TiN(001) on Ta₂O₅(111) (B-type pentoxide structure)", "family": "metal films on oxides and halides", "design": {"metal": "TiN(001)", "substrate": "Ta2O5(111)"}, "interface": "TiN(001) on Ta₂O₅(111) (B-type pentoxide structure)", "metal_structure": "rock salt", "model": "A clean film on a clean face, at 0 K. It is strained to a common cell with at least six of its atoms to a layer, and never to a smaller one or a multiple of that, even where the two lattices match, so it usually meets the face at many different sites. The work of adhesion is the work to part them, or twice the metal's surface energy if that is less. The contact angle follows from it by the Young–Dupré equation.", "method": "r²SCAN+rVV10 with PAW at 450 eV, in the DFT code. The learned potential PET-MAD searched for the face's reconstruction and the film's placing, and DFT relaxed the lowest that it found, with the ceramic's lower half held and the film's outer layers rigid. There is no dipole correction. Each material's crystal and surface energy, and an insulator's band edges, were calculated once beforehand, and aren't among this design's timed runs.", "check_against_measurements": {"summary": "The work of adhesion was compared with published wetting, mostly read at second hand (Harding 1970, Ogino 1973, Li 1992, Gladkikh 2015, and others). Nearly all is of liquid drops, whose works were divided by 0.78, the median ratio of the liquids' measured tensions to the calculated surface energies. On 46 pairs, changes were 0.73 J/m² off, against 0.84 for predicting none, but changes of substrate alone were no better than predicting none, and Fe, Co and Ni on silica came out about 1 J/m² too low. So the least change is supported only for a change of metal. A single contact angle, fitted to all pairs, does better, at 0.60. Pairs that reacted in the laboratory were left out, though some are allowed here, such as Ti on MgO. The angle was not scored, and the height and the barrier are unchecked. Three pairs that were found later, on Y₂O₃ and BaTiO₃, were missed by 0.4 to 0.6 J/m², and leave those figures nearly as they are. Only 16 of the listed crystals were compared, so the rest are unchecked, as are films of Sb, Bi and compounds.", "properties": {"work of adhesion": {"bar": "missed, with an error in a change of 0.73 J/m² where at most 0.45 was allowed, and 73% of signs right where 80% were needed", "least_change_taken_as_resolved": "0.8 J/m²"}}, "failed": {"a work of adhesion's change between two substrates": "an error in a change of 0.68 J/m², against a bar of 0.45 and 0.60 for predicting no change"}}, "warnings": ["To fit the cell, the film is strained by over 7% in one direction, far more than a thick film would hold. The work to part is that strained film's, while the metal's surface energy, which sets the contact angle and caps the work of adhesion, is the unstrained one.", "A barrier below about 1 eV may be no barrier at all, since r²SCAN's Fermi level stops near its own conduction edge, which lies up to 0.8 eV below HSE06's.", "There is no Hubbard U, and no spin unless the metal is a magnet, so electrons that pass to the oxide's cations are poorly described.", "The film is perfectly ordered, and none of its elements is let gather at a face. Its contact angle is only formal."], "caution": "Some of these results are doubtful; see the notes after them.", "work_of_adhesion_J_per_m2": 1.34, "work_to_part_J_per_m2": 1.34, "work_to_part_before_sides_relax_J_per_m2": 2.75, "work_to_part_by_PET_MAD_J_per_m2": 0.92, "given_back_as_sides_relax_J_per_m2": {"film": 0.39, "ceramic": 1.02}, "contact_angle_degrees": 104, "metal_surface_energy_J_per_m2": 1.78, "ceramic_surface_energy_mean_of_both_faces_J_per_m2": 1.17, "first_layer_above_highest_ceramic_atom_angstrom": 1.88, "first_layer_to_nearest_ceramic_atom": {"N–O": {"least_angstrom": 2.49, "mean_angstrom": 2.71, "film_atoms": 11, "film_atoms_near_the_least": 9, "near_means_within_angstrom": 0.35}, "N–Ta": {"least_angstrom": 2.05, "mean_angstrom": 3.12, "film_atoms": 11, "film_atoms_near_the_least": 4, "near_means_within_angstrom": 0.35}, "Ti–O": {"least_angstrom": 1.96, "mean_angstrom": 2.26, "film_atoms": 11, "film_atoms_near_the_least": 7, "near_means_within_angstrom": 0.35}, "Ti–Ta": {"least_angstrom": 2.99, "mean_angstrom": 3.25, "film_atoms": 11, "film_atoms_near_the_least": 9, "near_means_within_angstrom": 0.35}}, "in_the_top_angstrom_of_a_cell_of_the_bare_face": "5 O and 2 Ta", "area_angstrom2": 100.1, "film_principal_strains": [0.0754, -0.0517], "angle_as_laid_between_film_shortest_in_plane_bond_and_face_shortest_repeat_degrees": 17.3, "k_mesh": [4, 2, 1], "electron_barrier_with_HSE06_edges_eV": 0.77, "ceramic_HSE06_gap_on_its_mesh_eV": 4.79, "barrier_range_over_the_middle_atoms_eV": 0.86, "barrier_definition": "The bulk's HSE06 conduction edge, lined up on the electrostatic potential at the slab's middle atoms, less the slab's r²SCAN+rVV10 Fermi level. The range is the span of those atoms' line-ups. That span is between single sites of a thin, relaxed slab, and isn't the mean's error. In 173 test designs the innermost atoms alone moved the mean by at most about 0.25 eV.", "bulk_HSE06_and_r2SCAN_edges_seconds_on_16_CPUs": 100, "crystals": ["Ta₂O₅ is indexed in C2/c, with a = 12.782 Å, b = 4.846 Å, c = 5.512 Å, β = 104.2°, as DFT relaxed it. It started from the Crystallography Open Database's entry 1528678, of Nb2O5, which PET-MAD relaxed first."], "structure_relaxed_by_PET_MAD": {"cell_angstrom": [[6.835, 0.0, 0.0], [-0.906, 14.651, 0.0], [0.0, 0.0, 28.672]], "elements": ["O", "O", "O", "O", "O", "O", "Ta", "Ta", "O", "O", "Ta", "Ta", "O", "O", "O", "O", "Ta", "Ta", "O", "O", "Ta", "Ta", "O", "O", "O", "O", "O", "O", "O", "O", "O", "O", "O", "O", "Ta", "Ta", "O", "O", "Ta", "Ta", "O", "O", "O", "O", "Ta", "Ta", "O", "O", "Ta", "Ta", "O", "O", "O", "O", "O", "O", "O", "O", "O", "O", "O", "O", "Ta", "Ta", "O", "O", "Ta", "Ta", "O", "O", "O", "O", "Ta", "Ta", "O", "O", "Ta", "Ta", "O", "O", "O", "O", "O", "O", "Ti", "Ti", "Ti", "Ti", "Ti", "Ti", "Ti", "Ti", "Ti", "Ti", "Ti", "N", "N", "N", "N", "N", "N", "N", "N", "N", "N", "N", "Ti", "Ti", "Ti", "Ti", "Ti", "Ti", "Ti", "Ti", "Ti", "Ti", "Ti", "N", "N", "N", "N", "N", "N", "N", "N", "N", "N", "N", "Ti", "Ti", "Ti", "Ti", "Ti", "Ti", "Ti", "Ti", "Ti", "Ti", "Ti", "N", "N", "N", "N", "N", "N", "N", "N", "N", "N", "N", "Ti", "Ti", "Ti", "Ti", "Ti", "Ti", "Ti", "Ti", "Ti", "Ti", "Ti", "N", "N", "N", "N", "N", "N", "N", "N", "N", "N", "N"], "positions_angstrom": [[2.643, 1.044, 5.5], [2.19, 8.37, 5.5], [-0.392, 14.304, 5.936], [0.061, 6.979, 5.936], [0.587, 2.85, 6.247], [0.134, 10.175, 6.247], [2.49, 2.67, 6.421], [2.038, 9.995, 6.421], [4.475, 2.781, 6.409], [4.022, 10.106, 6.409], [2.071, 6.576, 6.381], [1.618, 13.901, 6.381], [2.413, 4.797, 5.952], [1.961, 12.122, 5.952], [5.806, 4.953, 7.202], [5.353, 12.278, 7.202], [5.96, 3.128, 7.468], [5.508, 10.454, 7.468], [3.934, 6.97, 7.013], [3.481, 14.296, 7.013], [5.79, 6.835, 7.433], [5.337, 14.161, 7.433], [1.188, 6.394, 7.989], [0.735, 13.72, 7.989], [2.382, 2.05, 8.139], [1.929, 9.376, 8.139], [6.637, 1.28, 8.318], [6.184, 8.605, 8.318], [0.588, 3.772, 9.036], [0.135, 11.097, 9.036], [4.845, 3.111, 9.109], [4.392, 10.436, 9.109], [5.779, 6.126, 9.492], [5.326, 13.452, 9.492], [1.007, 5.528, 9.813], [0.554, 12.854, 9.813], [2.915, 5.445, 9.83], [2.462, 12.77, 9.83], [1.219, 1.891, 9.84], [0.767, 9.217, 9.84], [1.555, 0.135, 10.263], [1.102, 7.46, 10.263], [4.431, 0.711, 10.404], [3.978, 8.036, 10.404], [4.35, 6.263, 10.804], [3.874, 13.598, 10.776], [2.635, 2.746, 10.828], [2.13, 10.06, 10.841], [4.552, 2.681, 10.805], [4.044, 9.97, 10.837], [6.553, 2.103, 11.08], [6.117, 9.375, 11.251], [0.8, 5.08, 11.612], [0.162, 12.438, 11.608], [5.058, 4.401, 11.644], [4.434, 11.728, 11.681], [5.774, 6.91, 12.443], [5.194, 14.217, 12.31], [3.297, 5.914, 12.531], [2.596, 13.363, 12.521], [4.511, 1.646, 12.746], [3.813, 9.088, 12.772], [6.536, 1.344, 13.08], [6.059, 8.736, 13.209], [1.62, 1.445, 12.914], [0.987, 8.547, 13.882], [6.571, 5.022, 13.196], [5.822, 12.436, 13.165], [6.427, 3.221, 13.484], [6.047, 10.637, 13.476], [3.491, 3.322, 14.662], [2.468, 10.868, 14.63], [3.113, 1.644, 13.94], [2.936, 8.982, 14.467], [1.328, 5.021, 14.282], [0.396, 12.792, 14.373], [3.286, 5.318, 14.241], [2.412, 12.828, 14.244], [5.262, 5.462, 14.627], [4.336, 12.936, 14.548], [6.478, 1.033, 14.851], [4.958, 8.9, 14.854], [2.107, 14.702, 14.894], [2.995, 7.048, 14.916], [5.727, 16.124, 16.802], [7.346, 18.808, 16.919], [6.676, 12.169, 16.9], [8.401, 14.843, 16.919], [3.167, 17.545, 16.897], [5.737, 5.526, 16.836], [7.446, 8.132, 16.978], [9.198, 10.853, 16.876], [4.214, 13.506, 16.879], [9.972, 6.852, 16.951], [5.068, 9.537, 16.842], [5.286, 18.158, 16.805], [7.848, 6.158, 16.866], [6.25, 14.144, 16.893], [7.879, 16.816, 16.76], [3.571, 4.886, 16.791], [5.356, 7.484, 16.944], [7.088, 10.158, 16.797], [8.856, 12.836, 16.75], [3.664, 15.531, 16.866], [9.617, 8.877, 16.685], [4.581, 11.496, 16.873], [3.645, 15.513, 18.95], [5.291, 18.145, 18.933], [4.521, 11.495, 18.949], [6.236, 14.175, 18.961], [7.888, 16.819, 18.932], [3.629, 4.855, 18.945], [5.333, 7.497, 18.974], [7.117, 10.184, 18.947], [8.802, 12.829, 18.931], [7.908, 6.158, 18.968], [9.621, 8.854, 18.927], [5.766, 16.162, 18.922], [7.426, 18.811, 18.927], [6.665, 12.17, 18.929], [8.36, 14.831, 18.948], [3.177, 17.504, 18.932], [5.764, 5.494, 18.922], [7.483, 8.165, 18.955], [9.231, 10.845, 18.928], [4.101, 13.504, 18.922], [10.044, 6.85, 18.974], [4.948, 9.505, 18.927], [5.766, 16.164, 21.059], [7.466, 18.827, 21.059], [6.635, 12.168, 21.059], [8.334, 14.832, 21.059], [3.199, 17.496, 21.059], [5.804, 5.509, 21.059], [7.503, 8.172, 21.059], [9.202, 10.836, 21.059], [4.067, 13.5, 21.059], [10.071, 6.84, 21.059], [4.936, 9.504, 21.059], [5.332, 18.162, 21.059], [7.937, 6.174, 21.059], [6.201, 14.166, 21.059], [7.9, 16.83, 21.059], [3.67, 4.843, 21.059], [5.37, 7.506, 21.059], [7.069, 10.17, 21.059], [8.768, 12.834, 21.059], [3.633, 15.498, 21.059], [9.637, 8.838, 21.059], [4.501, 11.502, 21.059], [3.633, 15.498, 23.172], [5.332, 18.162, 23.172], [4.501, 11.502, 23.172], [6.201, 14.166, 23.172], [7.9, 16.83, 23.172], [3.67, 4.843, 23.172], [5.37, 7.506, 23.172], [7.069, 10.17, 23.172], [8.768, 12.834, 23.172], [7.937, 6.174, 23.172], [9.637, 8.838, 23.172], [5.766, 16.164, 23.172], [7.466, 18.827, 23.172], [6.635, 12.168, 23.172], [8.334, 14.832, 23.172], [3.199, 17.496, 23.172], [5.804, 5.509, 23.172], [7.503, 8.172, 23.172], [9.202, 10.836, 23.172], [4.067, 13.5, 23.172], [10.071, 6.84, 23.172], [4.936, 9.504, 23.172]]}, "structure_relaxed_by_DFT": {"cell_angstrom": [[6.835, 0.0, 0.0], [-0.906, 14.651, 0.0], [0.0, 0.0, 28.672]], "elements": ["O", "O", "O", "O", "O", "O", "Ta", "Ta", "O", "O", "Ta", "Ta", "O", "O", "O", "O", "Ta", "Ta", "O", "O", "Ta", "Ta", "O", "O", "O", "O", "O", "O", "O", "O", "O", "O", "O", "O", "Ta", "Ta", "O", "O", "Ta", "Ta", "O", "O", "O", "O", "Ta", "Ta", "O", "O", "Ta", "Ta", "O", "O", "O", "O", "O", "O", "O", "O", "O", "O", "O", "O", "Ta", "Ta", "O", "O", "Ta", "Ta", "O", "O", "O", "O", "Ta", "Ta", "O", "O", "Ta", "Ta", "O", "O", "O", "O", "O", "O", "Ti", "Ti", "Ti", "Ti", "Ti", "Ti", "Ti", "Ti", "Ti", "Ti", "Ti", "N", "N", "N", "N", "N", "N", "N", "N", "N", "N", "N", "Ti", "Ti", "Ti", "Ti", "Ti", "Ti", "Ti", "Ti", "Ti", "Ti", "Ti", "N", "N", "N", "N", "N", "N", "N", "N", "N", "N", "N", "Ti", "Ti", "Ti", "Ti", "Ti", "Ti", "Ti", "Ti", "Ti", "Ti", "Ti", "N", "N", "N", "N", "N", "N", "N", "N", "N", "N", "N", "Ti", "Ti", "Ti", "Ti", "Ti", "Ti", "Ti", "Ti", "Ti", "Ti", "Ti", "N", "N", "N", "N", "N", "N", "N", "N", "N", "N", "N"], "positions_angstrom": [[2.643, 1.044, 5.5], [2.19, 8.37, 5.5], [-0.392, 14.304, 5.936], [0.061, 6.979, 5.936], [0.587, 2.85, 6.247], [0.134, 10.175, 6.247], [2.49, 2.67, 6.421], [2.038, 9.995, 6.421], [4.475, 2.781, 6.409], [4.022, 10.106, 6.409], [2.071, 6.576, 6.381], [1.618, 13.901, 6.381], [2.413, 4.797, 5.952], [1.961, 12.122, 5.952], [5.806, 4.953, 7.202], [5.353, 12.278, 7.202], [5.96, 3.128, 7.468], [5.508, 10.454, 7.468], [3.934, 6.97, 7.013], [3.481, 14.296, 7.013], [5.79, 6.835, 7.433], [5.337, 14.161, 7.433], [1.188, 6.394, 7.989], [0.735, 13.72, 7.989], [2.382, 2.05, 8.139], [1.929, 9.376, 8.139], [6.637, 1.28, 8.318], [6.184, 8.605, 8.318], [0.588, 3.772, 9.036], [0.135, 11.097, 9.036], [4.845, 3.111, 9.109], [4.392, 10.436, 9.109], [5.779, 6.126, 9.492], [5.326, 13.452, 9.492], [1.007, 5.528, 9.813], [0.554, 12.854, 9.813], [2.915, 5.445, 9.83], [2.462, 12.77, 9.83], [1.219, 1.891, 9.84], [0.767, 9.217, 9.84], [1.555, 0.135, 10.263], [1.102, 7.46, 10.263], [4.431, 0.711, 10.404], [3.978, 8.036, 10.404], [4.347, 6.245, 10.866], [3.854, 13.616, 10.809], [2.594, 2.769, 10.795], [2.131, 10.063, 10.831], [4.509, 2.708, 10.846], [4.049, 9.962, 10.86], [6.548, 2.131, 11.05], [6.154, 9.404, 11.2], [0.895, 5.085, 11.617], [0.222, 12.462, 11.592], [5.067, 4.41, 11.493], [4.498, 11.726, 11.651], [5.898, 6.944, 12.388], [5.244, 14.245, 12.272], [3.44, 5.908, 12.583], [2.662, 13.362, 12.466], [4.428, 1.782, 12.775], [3.921, 9.142, 12.737], [6.361, 1.415, 13.03], [6.106, 8.75, 13.189], [1.506, 1.697, 13.04], [1.013, 8.548, 13.929], [6.856, 5.097, 13.298], [5.868, 12.458, 13.162], [6.418, 3.38, 13.462], [6.176, 10.672, 13.439], [3.992, 3.436, 14.584], [2.49, 10.94, 14.52], [2.86, 1.901, 14.253], [2.984, 9.035, 14.469], [1.597, 4.863, 14.372], [0.431, 12.885, 14.362], [3.58, 5.338, 14.376], [2.465, 12.887, 14.23], [5.542, 5.72, 14.614], [4.41, 12.958, 14.469], [6.403, 1.076, 14.784], [5.02, 8.957, 14.8], [2.276, 14.788, 14.732], [3.08, 7.115, 14.81], [5.866, 16.23, 16.641], [7.427, 18.973, 16.674], [6.789, 12.304, 16.726], [8.421, 14.896, 16.727], [3.506, 17.728, 16.719], [5.899, 5.693, 16.714], [7.594, 8.256, 16.808], [9.199, 10.943, 16.731], [4.376, 13.654, 16.734], [10.179, 7.03, 16.826], [5.259, 9.712, 16.7], [5.449, 18.289, 16.662], [7.998, 6.297, 16.741], [6.402, 14.282, 16.756], [8.018, 16.929, 16.117], [3.746, 5.041, 16.632], [5.485, 7.628, 16.85], [7.209, 10.291, 16.656], [9.001, 12.959, 16.585], [3.799, 15.68, 16.774], [9.761, 9.014, 16.578], [4.73, 11.628, 16.766], [3.768, 15.662, 18.789], [5.496, 18.284, 18.797], [4.621, 11.62, 18.812], [6.384, 14.309, 18.825], [7.998, 16.948, 18.864], [3.838, 4.997, 18.764], [5.458, 7.646, 18.847], [7.267, 10.322, 18.811], [8.959, 12.976, 18.76], [8.011, 6.256, 18.821], [9.77, 8.99, 18.751], [5.905, 16.29, 18.764], [7.604, 18.936, 18.73], [6.792, 12.303, 18.766], [8.496, 14.978, 18.76], [3.324, 17.644, 18.762], [5.929, 5.64, 18.788], [7.622, 8.29, 18.796], [9.357, 10.983, 18.787], [4.242, 13.648, 18.766], [10.174, 6.97, 18.835], [5.096, 9.653, 18.771], [5.906, 16.297, 20.899], [7.606, 18.96, 20.899], [6.774, 12.301, 20.899], [8.474, 14.965, 20.899], [3.339, 17.628, 20.899], [5.944, 5.642, 20.899], [7.643, 8.305, 20.899], [9.342, 10.969, 20.899], [4.207, 13.633, 20.899], [10.21, 6.974, 20.899], [5.075, 9.637, 20.899], [5.472, 18.294, 20.9], [8.077, 6.308, 20.9], [6.34, 14.299, 20.9], [8.04, 16.963, 20.9], [3.81, 4.976, 20.9], [5.509, 7.639, 20.9], [7.209, 10.303, 20.9], [8.908, 12.967, 20.9], [3.773, 15.631, 20.9], [9.776, 8.971, 20.9], [4.641, 11.635, 20.9], [3.773, 15.631, 23.012], [5.472, 18.294, 23.012], [4.641, 11.635, 23.012], [6.34, 14.299, 23.012], [8.04, 16.963, 23.012], [3.81, 4.976, 23.012], [5.509, 7.639, 23.012], [7.209, 10.303, 23.012], [8.908, 12.967, 23.012], [8.077, 6.308, 23.012], [9.776, 8.971, 23.012], [5.906, 16.297, 23.012], [7.606, 18.96, 23.012], [6.774, 12.301, 23.012], [8.474, 14.965, 23.012], [3.339, 17.628, 23.012], [5.944, 5.642, 23.012], [7.643, 8.305, 23.012], [9.342, 10.969, 23.012], [4.207, 13.633, 23.012], [10.21, 6.974, 23.012], [5.075, 9.637, 23.012]]}, "notes_on_the_results": {"warnings": ["The first layer has been pulled out of shape. For 1 of its 11 N, the nearest atom of the film's other layers is 2.75 Å away, against 2.11 Å as it was laid. Parting the film just behind that layer wasn't calculated."]}, "run_times": ["search of a film's placings with PET-MAD (172 atoms): 205 s on 16 vCPUs (AMD EPYC).", "r²SCAN+rVV10 relaxation of a slab, 5 runs (84 to 172 atoms): 78 to 2,200 s each on 16 vCPUs (AMD EPYC, Intel Xeon).", "r²SCAN+rVV10 levels of a slab (172 atoms): 121 s on 16 vCPUs (Intel Xeon)."]}